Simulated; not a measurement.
{"film": "amorphous In–Ga–Zn oxide (In:Ga:Zn = 3:1:2)", "defect": "one added H", "method": "Plane-wave PAW DFT in VASP 6.6.1, with the potentials In_d, Ga_d_GW, Zn, O and H, at 450 eV, in a periodic amorphous cell of about 72 metal atoms, made self-consistent at the one k-point (¼, ¼, ¼). Each run begins with a rough one in PBEsol, which in a charged cell gives a BRMIX warning, as it starts from neutral atoms. Every run is a single point at a structure that r²SCAN relaxed in our DFT code, in a cell that a learned potential had quenched. A defect's structure is a minimum from a search about one site. It needn't be the lowest there, nor its charge the stable one. The cell has one defect for about 100 O, and a uniform background cancels any charge. Its O are matched to the perfect film's by the least movement, which also names any vacant site, and a distance from the defect is from the nearest of that site and its H. r²SCAN and LAK are meta-GGAs, and HSE06 is a screened hybrid. A quadrupole coupling, as NMR sees it, is C_Q = eQV_zz/h, where V_zz is the largest principal value in size of the electric field gradient at the nucleus, with the atoms at rest and no spin. η is that tensor's asymmetry, from 0 to 1, and near 1 the sign of C_Q means little. Q is 2.85783 for ²H, −25.58 for ¹⁷O, 772 for ¹¹⁵In, 107 for ⁷¹Ga and 122 for ⁶⁷Zn, in mb (Pyykkö, Mol. Phys. 116, 1328, 2018), the last good to 8%. The cores are frozen, so their polarisation is left out. The atoms described are any H, any hydroxyl's O, the nearest metal to any H on metal and, where electrons are trapped, the nearby metal or pair of metals whose spheres gain most s electrons in r²SCAN. Beside an H, those must also match the metals that hold the electrons in our DFT code. If that leaves no O or no metal, the most changed one is added, which is that within 4 Å whose 1s level the defect moves most, up or down. In, Ga and Zn count as bonded to O within 2.65, 2.35 and 2.5 Å, and to H within 2.45, 2.2 and 2.25, and H to O within 1.3.", "film's_making": "The film is modelled by 7 cubic, periodic and stoichiometric cells of 168 atoms, with no surface and no hydrogen of their own. A learned potential cooled each from a melt, at 10 K/ps from 1,900 to 700 K, at no pressure. 1 more of this film's cells was dropped for beginning to crystallise. r²SCAN relaxed the cells to zero pressure, though a cube keeps a shear stress of about 1 GPa, and aged them: it put a vacancy (neutral, and +2) or a proton at each O, or a hydride beside each metal atom, relaxed, undid that and relaxed again, and kept any form that was over 0.04 eV lower with no O–O or metal–metal bond. A wider search can still find lower ones. A sputtered or ALD film isn't made so, and its structure may differ.", "known_errors": "Against PySCF's r²SCAN with all electrons in 11 small molecules, the gradients at In, Ga and Zn were on average 10 to 12% too small with the usual potentials, and 2 to 4% with semicore ones, which free the next s and p shells. With either they were about 4% too small at O, and 3% too large at H. In four cells of amorphous InGaZnO₄, semicore potentials raised In's by 10%, Ga's by 9% and Zn's by 4%. No value here is corrected for that. In five defects' cells with the usual potentials, a cutoff of 600 eV or four k-points moved an element's in r²SCAN by under 1% on average. No larger cell was tried, and no second code has repeated a film.", "lab_check": "Against seven measured couplings of Zn, Ga and O in crystalline oxides and hydroxides, r²SCAN's median miss was 20%, which misses our bar of 15%, LAK's 20% and HSE06's 18%. r²SCAN's were 20 to 26% too small at three Ga, 43% at the one Zn, and up to 17% too large at three O. With semicore potentials, which we tried afterwards, its median miss was 18%. We found none at In or H, or in a film.", "series": "Quadrupole couplings: added H atoms in amorphous In–Ga–Zn oxide (In:Ga:Zn = 3:1:2)", "cell": {"name": "cell 2, site 143", "atoms_with_no_defect": "In36 Ga12 Zn24 O96", "side_Å": 12.87, "film's_density_g/cm³": 6.19}, "charge": "−1", "hydrogen_is": "H on metal", "atoms_within_4_Å_of_the_defect_or_described_below,_by_their_numbers_in_this_cell,_xyz_in_Å": "H 168: 0.00 0.00 0.00; In 28: -0.19 -1.72 -0.40; In 6: -0.94 1.72 0.03; O 156: 1.08 2.00 -0.60; O 123: 0.15 1.34 2.02; O 112: 0.35 -0.94 -2.44; O 116: -2.37 -1.35 0.05; In 22: 2.13 1.26 1.26; O 82: -0.36 -2.08 1.89; O 136: -2.16 0.93 -1.83; In 24: 1.61 0.89 -2.38; O 143: 2.60 -0.73 1.68; O 117: 1.79 -2.72 -0.17; In 33: -0.20 -0.43 3.36; O 125: -2.88 1.60 0.85; Zn 63: -3.40 0.18 -0.40; O 80: 3.29 -0.01 -1.24; Zn 71: 3.37 -1.44 0.06; In 8: -1.26 -0.06 -3.55; O 160: -1.07 -3.61 -0.84; In 25: -2.67 -1.91 2.07; In 26: 1.64 -2.88 2.04; O 127: 0.02 1.68 -3.60; O 166: -1.11 3.81 -0.28; O 95: -2.26 -0.28 3.27", "about_this_form": ["This form came from a search for H on metal, which usually isn't the lowest at this charge: in r²SCAN a hydroxyl beside a metal–metal bond is often lower.", "The film doesn't go back once this defect is undone, so its changes include a lasting rearrangement."], "nuclei": [{"nucleus": "²H of atom 168", "is": "an H on metal", "neighbours_(and_how_many_O_each_metal_has)": "In at 1.78 Å (5 O), In at 1.96 Å (5 O); nearest O at 2.35 and 2.43 Å", "C_Q_MHz": {"r²SCAN": 0.072, "LAK": 0.075, "HSE06": 0.074}, "η": {"r²SCAN": 0.17, "LAK": 0.17, "HSE06": 0.18}}, {"nucleus": "¹⁷O of atom 166", "is": "the most changed O within 4 Å", "neighbours_(and_how_many_O_each_metal_has)": "Ga at 1.82 Å (4 O), In at 2.12 Å (5 O), In at 2.20 Å (6 O)", "from_the_defect_Å": 3.98, "in_the_perfect_film": "Ga at 1.85 Å (4 O), In at 2.12 Å (5 O), In at 2.45 Å (6 O)", "moved_from_there_Å": 0.52, "in_the_perfect_film_in_r²SCAN": {"C_Q_MHz": -3.13, "η": 0.58}, "C_Q_MHz": {"r²SCAN": 5.0, "LAK": 4.67, "HSE06": 5.23}, "η": {"r²SCAN": 0.2, "LAK": 0.19, "HSE06": 0.22}}, {"nucleus": "¹¹⁵In of atom 28", "is": "the nearest metal to an H on metal", "neighbours": "O at 2.12, 2.23, 2.25, 2.25 and 2.32 Å; H at 1.78 Å; nearest metal Zn at 3.06 Å", "from_the_defect_Å": 1.78, "in_the_perfect_film": "O at 2.18, 2.19, 2.22, 2.23, 2.27 and 2.30 Å; nearest metal Zn at 3.08 Å", "moved_from_there_Å": 0.16, "in_the_perfect_film_in_r²SCAN": {"C_Q_MHz": -67, "η": 0.45}, "C_Q_MHz": {"r²SCAN": -280, "LAK": -281, "HSE06": -290}, "η": {"r²SCAN": 0.42, "LAK": 0.42, "HSE06": 0.43}}], "other_atoms_within_4_Å": {"columns": "the atom (and its neighbours), its distance from the defect in Å, C_Q in MHz in the perfect film in r²SCAN, the same here in r²SCAN, LAK and HSE06, and η here in r²SCAN", "rows": ["In 6 (5 O and 1 H, was 5 O) 1.96 -260 258 257 268 0.77", "O 156 (In4) 2.35 1.55 0.16 -0.21 0.19 0.88", "O 123 (In3Zn) 2.43 -1.85 -1.31 -1.37 -1.32 0.06", "O 112 (In4) 2.64 2.23 -1.06 -1.00 -1.13 0.87", "O 116 (In2Zn2) 2.72 -1.77 1.54 1.47 1.62 0.85", "In 22 (5 O) 2.77 189 -219 -217 -233 0.74", "O 82 (In4) 2.83 -2.31 -2.50 -2.32 2.71 0.99", "O 136 (In2Zn2) 2.98 -2.65 -2.51 -2.41 -2.70 0.32", "In 24 (6 O) 3.01 61 172 170 181 0.44", "O 143 (In3Zn) 3.18 -3.13 -3.50 -3.35 -3.69 0.85", "O 117 (In2GaZn) 3.26 1.93 2.31 2.20 2.41 0.40", "In 33 (6 O) 3.39 177 208 206 217 0.51", "O 125 (In2Zn2) 3.40 3.14 2.89 2.74 2.97 0.79", "Zn 63 (4 O) 3.43 11.1 13.1 13.2 13.4 0.65", "O 80 (In2Zn2) 3.52 -1.85 -1.62 -1.53 -1.69 0.65", "Zn 71 (4 O) 3.67 -14.7 10.9 11.2 11.0 0.98", "In 8 (5 O) 3.77 122 -126 -124 -133 0.92", "O 160 (In2Zn2) 3.85 -2.12 -2.13 -2.05 -2.19 0.33", "In 25 (6 O, was 5 O) 3.88 393 403 399 421 0.25", "In 26 (6 O) 3.89 137 182 180 192 0.80", "O 127 (In3) 3.97 5.97 5.76 5.28 6.09 0.34", "O 95 (In3) 3.99 4.41 4.49 4.08 4.77 0.21"]}, "run_times": ["r²SCAN ground state, with core levels and field gradients, in VASP, 2 runs (168 to 169 atoms): 549 to 671 s each on 16 vCPUs (AMD EPYC, Intel Xeon).", "LAK ground state, with core levels and field gradients, in VASP (169 atoms): 719 s on 16 vCPUs (AMD EPYC).", "HSE06 ground state, with core levels and field gradients, in VASP (169 atoms): 2,992 s on 16 vCPUs (AMD EPYC)."]}